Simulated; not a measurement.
{"formula": "Mg2PuIrO8", "space_group": "Cmmm", "property": "magnetic ordering temperature, exchange couplings and magnons", "method": {"name": "r²SCAN linear response, with a classical Monte Carlo", "program": "The DFT code and UppASD 6.0.2", "known_error": "On insulators it came within a fifth of the measured ordering temperature for 10 of 16 in our first test, but within a quarter for only 3 of 11 in a second, where it gave 0.5 to 5 times the measured one."}, "notes": ["The spins are turned slightly, with all the electrons free to relax, and the energy is mapped on E = −Σ J e·e over pairs of unit vectors, so a positive J favours parallel spins.", "The response is on a k-mesh of 108 points, with 252 empty bands and a smearing of 0.05 eV.", "The Curie–Weiss temperature is much rougher than an ordering temperature, and can have the wrong sign where couplings compete.", "An element's sites are numbered as they come in the structure.", "The remaining notes are on the crystal's structure and ground state.", "A partly filled 5f shell has several states in r²SCAN, and a calculation can end in one that is up to 0.1 eV per atom above the lowest, with another gap and another ranking of the magnetic orders.", "r²SCAN puts the filled 5f levels of plutonium too high and the empty ones too low, so the real gap may be much wider than r²SCAN's, as it was by 1.5 to 2 eV in our tests of three dioxides.", "The ground state's two gaps alone don't show whether spin–orbit coupling has inverted the bands.", "The magnetic orders were compared without spin–orbit coupling, which is strong on Ir, and can change which is lowest.", "r²SCAN can choose the wrong magnetic order, or give one to a crystal that really has none."], "caution": "The crystal's structure or ground state is in some doubt; see the notes after the results.", "values": {"neel_temperature_K": null}, "structure": {"cell": {"a": 6.492, "b": 6.816, "c": 6.223}, "sites": [["Mg", "4k", 0, 0, 0.2636], ["Pu", "2b", 0.5, 0, 0], ["Ir", "2c", 0.5, 0, 0.5], ["O", "4g", 0.2064, 0, 0], ["O", "4h", 0.2121, 0, 0.5], ["O", "8n", 0, 0.3055, 0.26]], "relaxed_in": "r²SCAN", "starting_structure": "a calculated one from the Alexandria database"}, "ground_state": {"method": "r²SCAN", "program": "dft", "energy_above_hull_meV_per_atom": 37, "magnetic_order": "antiferromagnetic"}, "notes_on_the_results": {"notes": ["Because of the f moments of Pu, none of the figures below is given as a value.", "In this calculation it is an insulator, with a gap of 0.24 eV. That is judged on a k-mesh, between whose points so narrow a gap may close. Its spins are Pu 1.24 and Ir 2.11 μB, with what they induce around them. The moment on O2 (0.32 μB) counts as induced, and not as a spin. Spin–orbit coupling is left out, and the functional describes the f moments of Pu badly, so what follows may be far from the truth.", "The chief couplings in meV, each with the first atom's number of such neighbours and how their spins lie: Pu–Ir −10.9 (2 at 3.11 Å, opposed), +1.3 (8 at 5.64 Å, parallel); Pu–Pu +0.43 (4 at 4.71 Å, opposed), −2.5 (2 at 6.22 Å, parallel); Ir–Ir −2.2 (4 at 4.71 Å, opposed), −2.4 (2 at 6.49 Å, parallel). They are chosen by strength, number and nearness, and the strongest left out is Pu–Pu −0.8 (2 at 6.49 Å, parallel).", "All of one atom's couplings add up to: Pu +23.1, Ir +38.6 meV. In such a sum each counts as positive where it favours this order. The model fades them out between 7 and 14 Å, and each sum is of the faded ones, though the chief couplings are given whole. In the model, parallel spins lie 26 meV per spin above this order, with the structure held.", "In the model this order is stable against every small turn, so no spiral, canting or other order lies lower.", "In a classical Monte Carlo (UppASD) it orders at 73 K, against 123 K in mean field. The Curie–Weiss temperature is −84 K for these classical spins.", "Magnons, by UppASD's linear spin-wave theory without anisotropy: their band is 51 meV wide, and long waves travel at 13 km/s in the fastest direction and 5.6 in the slowest.", "With the same couplings, quantum spins that all had one S would have mean-field and Curie–Weiss temperatures (S + 1)/S times as large as these classical ones. But the model's moments differ in size, and if the real spins do too, no such factor holds.", "The remaining notes are on the crystal's structure and ground state.", "The ground state's moments on plutonium are the spins alone, without the orbital moments that spin–orbit coupling brings. The real moments on plutonium, and their order, may be quite different, or they may vanish."]}, "run_times": {"this_property": ["r²SCAN single point (24 atoms, 54 k-points, spin-polarised, light settings): 57 s on 4 vCPUs (Intel Xeon).", "r²SCAN single point with exchange couplings (24 atoms, 108 k-points, spin-polarised): 17 min on 16 vCPUs (Intel Xeon).", "UppASD, classical Heisenberg Monte Carlo temperature scan with the model's ground state and spin waves (4 spins and 320 couplings per cell, supercells of some thousands of spins): 23 s on 16 vCPUs (AMD EPYC).", "Together these used 4.8 vCPU-hours."]}}